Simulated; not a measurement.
{"formula": "Ag6ScF12", "space_group": "R-3", "property": "relaxed structure and formation energy", "method": {"name": "r²SCAN", "program": "dft", "known_error": "On oxides and halides in our tests, it missed measured formation enthalpies by 0.07 eV per atom and volumes by 1% on average. Its competing phases and elements may have used any of our builds. Put on one zero, their energies agreed within 0.13 meV per atom in nine of ten, but about one magnetic run in fifty ended in another state."}, "notes": ["A learned potential took the relaxation's first steps, and DFT finished it. No distortion of lower symmetry was looked for, except any that an order of spins or orbitals brings, so the crystal may be unstable against one.", "The hull is built from a list of measured and predicted phases of these elements, in the same method. Most of those were relaxed by a learned potential and then loosely by DFT, which in a few left the potential's cell as it was.", "In our tests the cohesive energies of 22 transition metals missed by 0.4 eV per atom on average, and a compound carries its elements' errors in proportion.", "A label such as F1 counts that element's sites, in the structure's order.", "The formation energy is relative to fcc Ag, hcp Sc (ferromagnetic in r²SCAN, unlike the real metal; the moments lower that metal by about 40 meV per Sc atom) and F₂ molecules.", "Our list of phases has no other structure of this formula, so none was compared.", "Without a U, r²SCAN can turn an insulating oxide or halide with moments into a metal.", "r²SCAN can give a metal moments that are too large, or that the real one lacks, and can choose the wrong order."], "caution": "Some of these results are doubtful; see the notes after them.", "values": {"formation_energy_eV_per_atom": -1.889, "energy_above_hull_meV_per_atom": 9, "cohesive_energy_eV_per_atom": 3.56, "band_gap_eV": 0.0, "states_at_fermi_level_per_eV_per_atom": 0.35, "unenhanced_sommerfeld_coefficient_mJ_per_K2_per_mol_of_atoms": 0.82, "density_g_per_cm3": 5.46, "volume_Å3_per_atom": 14.73, "magnetic_order": "ferromagnetic", "kind_of_order_is_decided_in_this_method": false, "net_moment_μB_per_formula_unit": 3.0, "dimensions_of_bonding": 3, "is_polar": false, "nearest_neighbours_Å": {"Sc–F": 2.02, "Ag–F": 2.17}, "neighbours": {"Ag": "7 F at 2.17 to 2.73 Å", "Sc": "6 F at 2.02 Å [ScF₆ octahedron]", "F1": "4 Ag at 2.17 to 2.61 Å", "F2": "1 Sc at 2.02 Å and 3 Ag (1 at 2.26, 1 at 2.63 and 1 at 2.73 Å)"}, "shortest_distances_of_other_pairs_Å": {"Ag–Ag": 3.68, "Ag–Sc": 3.75}, "lowest_mixture_of_other_formulas": [{"formula": "Ag2ScF5", "space_group": "Pnma", "share_of_atoms": 0.421, "formation_energy_eV_per_atom": -2.72, "structure_is_by_analogy": true}, {"formula": "AgF2", "space_group": "Pbca", "share_of_atoms": 0.395, "formation_energy_eV_per_atom": -1.328, "structure_is_from": "the Materials Project"}, {"formula": "Ag3F4", "space_group": "I-42d", "share_of_atoms": 0.184, "formation_energy_eV_per_atom": -1.241, "structure_is_by_analogy": true}], "energy_above_that_mixture_meV_per_atom": 9}, "structure": {"cell": {"a": 10.192, "c": 9.331}, "sites": [["Ag", "18f", 0.0454, 0.2522, 0.6517], ["Sc", "3a", 0, 0, 0], ["F", "18f", 0.0155, 0.2337, 0.4031], ["F", "18f", 0.0426, 0.1829, 0.8819]], "relaxed_in": "r²SCAN", "before_relaxation": {"source": "a calculated one from the Alexandria database", "space_group": "R-3", "cell": {"a": 10.482, "c": 9.417}, "sites": [["Ag", "18f", 0.0485, 0.2526, 0.6526], ["Sc", "3a", 0, 0, 0], ["F", "18f", 0.014, 0.2378, 0.4086], ["F", "18f", 0.0443, 0.1797, 0.8804]]}}, "notes_on_the_results": {"notes": ["The states at the Fermi level are averaged over about 0.1 eV. Its bands overlap so little that this average may be what gives it most of them, so they and the Sommerfeld coefficient are only rough.", "Through its 7 F, Ag shares edges with 8 Ag and 1 Sc, and corners with 2 Ag and 1 Sc. Through its 6 F, Sc shares edges with 6 Ag, and corners with 6 Ag.", "The relaxed crystal is itself among the listed phases, one from Alexandria.", "The magnetic order is undecided, since the lowest states are too close to rank with confidence.", "Any gap is under 0.05 eV, as the valence and conduction bands touch or nearly do."]}, "run_times": {"relaxation_and_ground_state": ["The learned potential PET-MAD, first guess at the structure, which DFT may not use (19 atoms): 15 s on 4 vCPUs (AMD EPYC).", "r²SCAN single point, 10 runs (spin-polarised): from 8 s (19 atoms, 54 k-points) to 5.5 min (76 atoms, 128 k-points) on 16 vCPUs, summing to 12 min.", "r²SCAN single point, 5 runs (19 atoms): from 15 s (5×5×5 k-mesh, light settings) to 54 s (8×8×8 k-mesh, spin-polarised) on 4 vCPUs, summing to 2.6 min.", "r²SCAN single point, 2 runs (19 atoms, spin-polarised): 3 s (325 k-points) and 3 s (128 k-points, light settings) on one H100 GPU.", "r²SCAN relaxation (19 atoms, 160 k-points, spin-polarised, 7 steps): 5 s on one H100 GPU.", "r²SCAN relaxation (76 atoms, 45 k-points, spin-polarised, 12 steps): 11 min on 16 vCPUs (Intel Xeon).", "r²SCAN single point with band energies (19 atoms, 8×8×8 k-mesh, bands at 156 k-points, spin-polarised): 62 s on 16 vCPUs (Intel Xeon).", "r²SCAN single point with band energies (19 atoms, 8×8×8 k-mesh, bands at 10 k-points, spin-polarised): 2.5 min on 4 vCPUs (Intel Xeon Platinum 8488C).", "Together these used 6.8 vCPU-hours and 11 s of an H100."]}}